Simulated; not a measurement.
{"formula": "CuRhBr6", "space_group": "C2/m", "property": "band gap", "method": {"name": "HSE06, without phonons or spin–orbit coupling", "program": "dft", "known_error": "In our tests HSE06 left no gap in two magnets that are measured to have one of about 1 eV or more."}, "notes": ["The calculation keeps the crystal's symmetry, so it could miss a gap that needs orbitals or charges to order, or atoms to pair.", "An atomic sphere holds only a third to three quarters of a 4d or 5d ion's spin.", "The remaining notes are on the crystal's structure and ground state.", "r²SCAN binds monovalent Cu in halides too weakly against divalent Cu and the metal, by 0.3 to 0.5 eV for each Cu atom in our tests against measurement. So it makes the real CuCl, CuBr and CuI unstable, and halides with less Cu too stable.", "Without a U, r²SCAN+rVV10 can turn an insulating oxide or halide with moments into a metal.", "r²SCAN+rVV10 can give a metal moments that are too large, or that the real one lacks, and can choose the wrong order."], "caution": "Some of these results are doubtful; see the notes after them.", "structure": {"cell": {"a": 6.509, "b": 10.686, "c": 6.503, "beta": 114.49}, "sites": [["Cu", "2a", 0, 0, 0], ["Rh", "2d", 0, 0.5, 0.5], ["Br", "4i", 0.2806, 0, 0.7288], ["Br", "8j", 0.239, 0.158, 0.2448]], "relaxed_in": "r²SCAN+rVV10", "starting_structure": "a calculated one from the Alexandria database"}, "values": {"band_gap_eV": 0.0, "sizes_of_the_largest_moments_within_atomic_spheres_μB": {"Cu": 0.54, "Br": 0.26, "Rh": 0.16}}, "ground_state": {"method": "r²SCAN+rVV10", "program": "dft", "energy_above_hull_meV_per_atom": 73, "band_gap_eV": 0.0, "magnetic_order": "antiferromagnetic", "kind_of_order_is_decided_in_this_method": false}, "notes_on_the_results": {"notes": ["HSE06's state is the lower of two that were found with the d or f orbitals filled differently, by 11 meV per atom.", "The remaining notes are on the crystal's structure and ground state.", "The magnetic order is undecided, since the lowest states are too close to rank with confidence."]}, "run_times": {"this_property": ["HSE06 single point with band energies, 2 runs (16 atoms, 48 k-points, bands at 9 k-points, spin-polarised): 46 to 60 s each on 32 vCPUs.", "PBEsol+U single point, 2 runs (16 atoms, 8 k-points, spin-polarised): 17 to 21 s each on 4 vCPUs (Intel Xeon).", "PBEsol+U search for the lowest filling of the orbitals (16 atoms, 8 k-points, spin-polarised, light settings): 74 s on 4 vCPUs (Intel Xeon).", "Together these used 64 vCPU-minutes."]}}